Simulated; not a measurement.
{"material": "amorphous Ti₅₄Nb₂₆Bi₂₀ oxide", "nominal_atomic_percent": {"Bi": 6.6, "Nb": 8.58, "O": 67.0, "Ti": 17.82}, "how_its_cells_were_made": "The learned potential PET-MAD-S 1.6 cooled 6 melts of about 101 atoms (starting temperature 3400 to 3700 K) at 76 to 81 K/ps, with its pressure corrected to DFT's, to 45% of their starting temperature, and then to 300 K in a few ps. VASP, in r²SCAN+rVV10 without spin, then relaxed each glass's atoms and volume at 0 K. Springs kept the hot anions from pairing. So fast a quench leaves more disorder than a real glass has, and the composition may really crystallise or unmix.", "cells": 6, "density": {"method": "The volume that VASP's r²SCAN+rVV10 gave after the learned potential's quench.", "known_error": "It was 4% from the measured density (root mean square) in 45 oxide glasses and dense films.", "g_per_cm3": 5.2}, "thermal_conductivity": {"method": "Calculated by the harmonic theory of Allen and Feldman, in r²SCAN+rVV10 without spin, by our plane-wave PAW DFT code. That relaxed each cell's atoms again at its volume, to 0.003 eV/Å, and found its force constants by perturbation theory, at 500 eV and Γ. They were interpolated to 4×4×4 wavevectors, with the long-ranged forces of the Born charges. A mode's diffusivity sums its couplings to the others by the heat flux, and we gave that sum's delta function a Gaussian's standard deviation of 1.1 to 1.2 meV, which is four spacings of the lower half of the modes. The modes have Bose–Einstein statistics, and the structure is frozen at every temperature. Anharmonicity, the long free paths of sound waves, any electrons' heat and a film's interfaces are left out.", "known_error": "It usually reads low, and it failed its check on films. For about 55 bulk oxide glasses at room temperature, it gave a median 0.8 of the measured value, and 0.65 to 1.1 for eight in ten. About a quarter of those were measured as diffusivities, which we multiplied by our own heat capacities. For 19 oxide and nitride films the median was 0.8 too, but that range was 0.5 to 1.6, and it predicted the changes between one laboratory's films no better than assuming none. In–Zn and In–Ga–Zn oxides read 0.45 to 0.75, and no oxide of Hf or Zr could be checked. Other temperatures are nearly unchecked, and the cold values can be much lower still, as Si₃N₄'s was at 100 K.", "numerical_tests": "In tests on three to fourteen oxide cells each, other k-points, a higher cutoff or HSE06 moved the value at 300 K by under 2%. Twice the atoms moved Al₂O₃'s by 2%, and SiO₂'s by −1 ± 8%. VASP's force constants, with our own sum, agreed within 3% in two cells.", "cautions": ["Some of these results are doubtful; see the notes after them."], "at_300_k_w_per_m_k": 0.864, "its_standard_error_over_the_cells": 0.01, "by_cell_at_300_k_w_per_m_k": {"1": 0.882, "2": 0.908, "3": 0.872, "4": 0.832, "5": 0.844, "6": 0.846}, "thermal_diffusivity_at_300_k_mm2_per_s": 0.364, "by_temperature_w_per_m_k": {"100 K": 0.397, "150 K": 0.573, "200 K": 0.702, "250 K": 0.796, "300 K": 0.864, "400 K": 0.951, "500 K": 1.0, "600 K": 1.03}, "notes_on_the_results": {"cautions": ["In cells 2, 3 and 6, some interpolated modes away from Γ are imaginary, and are left out."]}}, "minimum_thermal_conductivity": {"method": "Cahill and Pohl's formula, for comparison, with the speeds of sound from Voigt's averages of VASP's r²SCAN+rVV10 elastic constants. For those a learned potential proposed how the ions follow a strain.", "known_error": "For about 75 oxides and nitrides, the value at 300 K was a median 1.0 times the measured one, and 0.7 to 1.6 for eight in ten. Such cells' Young's moduli average about a fifth under the measured ones, so the speeds are probably a tenth low.", "longitudinal_and_transverse_speeds_km_per_s": [4.73, 2.56], "at_300_k_w_per_m_k": 0.89, "at_high_temperature_w_per_m_k": 0.99}, "thermodynamics": {"method": "Our harmonic sums over the same r²SCAN+rVV10 modes of our DFT code, at constant volume.", "known_error": "They weren't checked against measurements. They leave out anharmonicity, expansion, the glass transition and the configurational entropy.", "heat_capacity_j_per_g_k": {"100 K": 0.187, "150 K": 0.283, "200 K": 0.359, "250 K": 0.415, "300 K": 0.456, "400 K": 0.509, "500 K": 0.54, "600 K": 0.559}, "vibrational_entropy_at_300_k_j_per_k_and_mole_of_atoms": 19.8, "zero_point_energy_mev_per_atom": 69.5}, "vibrations": {"method": "Our sums over the same harmonic r²SCAN+rVV10 modes and Allen–Feldman diffusivities of our DFT code, with the cells pooled. A participation ratio is 1 where all atoms share a mode's energy equally.", "known_error": "They weren't checked against measurements. In four cells of various glasses, VASP's wavenumbers agreed within about 5 cm⁻¹ (root mean square). So small a cell describes the lowest band poorly, and overstates a localised mode's participation ratio.", "columns": ["per cent of the modes", "their mean diffusivity in mm²/s", "per cent of the conductivity at 300 K", "their mean participation ratio at Γ", "per cent of the infrared intensity at Γ, by the Born charges of every cell"], "by_wavenumber_per_cm": {"0 to 50": [2.4, 0.666, 5.9, 0.1, 0.2], "50 to 100": [7.5, 0.387, 10.5, 0.17, 1.2], "100 to 150": [7.7, 0.408, 11.1, 0.38, 2.3], "150 to 200": [8.4, 0.408, 11.9, 0.43, 3.7], "200 to 250": [8.8, 0.388, 11.4, 0.44, 5.9], "250 to 300": [8.5, 0.382, 10.3, 0.45, 8.8], "300 to 350": [8.1, 0.355, 8.6, 0.44, 9.1], "350 to 400": [7.8, 0.318, 7.0, 0.41, 8.4], "400 to 450": [6.9, 0.293, 5.3, 0.38, 9.0], "450 to 500": [6.1, 0.277, 4.1, 0.35, 9.9], "500 to 550": [5.4, 0.278, 3.4, 0.32, 9.4], "550 to 600": [4.9, 0.289, 2.9, 0.29, 8.8], "600 to 650": [4.2, 0.309, 2.4, 0.29, 7.6], "650 to 700": [3.1, 0.292, 1.5, 0.27, 6.0], "700 to 750": [2.1, 0.362, 1.1, 0.26, 2.8], "750 to 800": [2.3, 0.347, 1.0, 0.25, 2.5], "800 to 850": [2.5, 0.327, 1.0, 0.22, 2.2], "850 to 900": [1.8, 0.228, 0.4, 0.15, 1.2], "900 to 950": [1.1, 0.188, 0.2, 0.09, 1.1], "950 to 1000": [0.2, 0.041, 0.0, 0.04, 0.1]}}, "dielectric_response": {"method": "Perturbation theory in r²SCAN+rVV10 by our DFT code, on a shifted 2×2×2 mesh, with the ions' part from the harmonic modes at Γ. One soft mode can dominate that part in a cell, so these are medians over every cell.", "known_error": "These weren't themselves checked against measurements. In 356 oxide cells both constants were a median 2% above those of a method in VASP, whose static constant erred by about 25% against measured oxides. That one was 1.6 to 1.8 times too high for five of nine films with much La or Zr, and only 0.4 to 0.6 of the four highest measured constants, those of Nb₂O₅, SrTa₂O₆, LaLuO₃ and a bismuth borate.", "electronic_dielectric_constant": 5.32, "static_dielectric_constant": 31.8, "mean_born_charges_e": {"Bi": 4.7, "Nb": 6.24, "O": -2.65, "Ti": 5.24}}, "run_times": ["r²SCAN+rVV10 relaxation, perturbation theory with a field and Allen–Feldman sums in our DFT code, 6 runs (97 to 103 atoms): 554 to 840 s each on 16 vCPUs (AMD EPYC)."]}